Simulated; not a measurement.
{"material": "amorphous Nb₀.₈Hf₀.₂O₁.₇₅N₀.₄₄ on GaN", "family": "amorphous insulators on GaN and silicon carbide", "design": {"channel": "GaN", "host": "Nb", "guest": "Hf", "share": 0.2, "nitrogen": 0.2}, "what": "one cell of amorphous Nb₀.₈Hf₀.₂O₁.₇₅N₀.₄₄", "formula": "Hf6Nb25N13O55", "method": "Quenched from the melt with the learned potential PET-MAD, which also gave the vibrations, and relaxed with its cell in r²SCAN (our DFT code). The gap with vibrations is from one snapshot, so its difference from the gap at rest is noisy. A gap is at Γ. It passes over one filled level for every 20 anions, and up to as many empty ones that are spread over fewer than ten atoms. The number of empty levels that are passed over is 0 in r²SCAN, 0 in HSE06, and in dielectric-dependent PBE0 0 at rest and 3 in the snapshot. So those four gaps may not all end on the same level. With no empty level passed over in each, and the same filled ones, the gaps would be 2.77, 3.61, 4.02 and 3.55 eV. Our DFT code is version 0.2.0, and VASP is version 6.6.1, in our patched build r10. PET-MAD gives forces in two ways, as the gradient of its energy and by a quicker direct prediction, which needn't agree with it. This cell was quenched with the gradient, and the glasses in the method's own check against measurements with the direct forces. The optical permittivity is from r²SCAN in VASP.", "check_against_measurements": {"summary": "Barriers for holes were compared with 18 photoemission values from three groups, mostly of simple oxides on GaN. A change of insulator within one group's values was 0.63 eV off, against 1.03 eV for predicting no change, but among the metal oxides alone it was hardly better than predicting no change. Barriers for electrons failed the same check (1.6 eV off, no better than no change), and oxynitrides, the interface's own dipole and the other properties are unchecked.", "properties": {"barrier for holes": {"bar": "missed, with an error in a change of 0.63 eV, where 0.5 was allowed and predicting no change gives 1.03", "least_change_taken_as_resolved": "0.65 eV"}}, "failed": {"barrier for electrons": "an error in a change of 1.63 eV, against a bar of 0.50 and 1.60 for predicting no change"}}, "known_limit": "Against 12 measured cases on GaN and SiC, ten of this method's conduction edges were within about 0.8 eV, as often high as low. MgO's was about 3 eV too low, and that of an oxide of Al and Ti 1.5 eV too high. So a change in the barrier for electrons between insulators was no better than predicting none.", "caveats": ["By our own rule, a cell is partly crystallised if its cations' strongest Bragg peak is over half a perfect crystal's. Glassy ones have 0.15 to 0.4 of it, and some lie between.", "The hybrid's gaps of these glasses can miss those of real films by about 2 eV either way. Silica's is 9.9 eV against a measured 8.9 (Afanas'ev and Stesmans, 2000), and MgO's barriers on GaN are 2.3 eV for holes and 0.1 for electrons, against a measured 1.2 and 2.8 (Supardan and colleagues, 2019)."], "quench_ps": 13.8, "partly_crystallised": false, "density_g_cm3": 4.882, "optical_permittivity_zz": 4.818, "gap_ev": {"r2scan": 2.77, "hse06": 3.607, "dielectric_dependent_pbe0": 4.023, "dielectric_dependent_pbe0_with_vibrations": 3.921}, "cations": {"Hf": {"anions_around": 6.0, "median_bond_angstrom": 2.093}, "Nb": {"anions_around": 5.44, "median_bond_angstrom": 1.972}}, "largest_force_left_ev_angstrom": 0.043, "structure_from_learned_potential": {"lattice_angstrom": [[11.603, 0.0, 0.0], [0.0, 11.603, 0.0], [0.0, 0.0, 11.603]], "sites_fractional": [["O", 0.5665, 0.1309, 0.7642], ["Nb", 0.2046, 0.2647, 0.6017], ["Nb", 0.165, 0.7569, 0.728], ["O", 0.3787, 0.5322, 0.0174], ["N", 0.3988, 0.978, 0.4583], ["O", 0.6759, 0.4074, 0.2241], ["O", 0.0414, 0.4356, 0.2898], ["Hf", 0.5767, 0.1702, 0.9404], ["O", 0.8023, 0.3991, 0.0301], ["O", 0.7269, 0.4488, 0.6884], ["Nb", 0.6455, 0.6488, 0.6742], ["O", 0.2937, 0.4103, 0.3608], ["O", 0.6277, 0.9233, 0.8729], ["O", 0.6168, 0.8037, 0.6753], ["N", 0.9295, 0.9946, 0.3273], ["Nb", 0.3079, 0.5772, 0.3912], ["O", 0.4413, 0.0777, 0.0139], ["O", 0.3497, 0.2631, 0.5355], ["Nb", 0.728, 0.5397, 0.1337], ["O", 0.8096, 0.2185, 0.1929], ["O", 0.1378, 0.4455, 0.8936], ["Nb", 0.5723, 0.9883, 0.4012], ["O", 0.9414, 0.0963, 0.082], ["O", 0.9987, 0.8166, 0.7359], ["Nb", 0.3364, 0.5323, 0.7042], ["O", 0.6158, 0.0077, 0.5665], ["O", 0.7667, 0.9306, 0.1096], ["N", 0.8951, 0.3206, 0.8404], ["Nb", 0.5665, 0.6681, 0.3799], ["O", 0.7658, 0.2069, 0.6555], ["Nb", 0.7302, 0.8385, 0.9824], ["Nb", 0.9893, 0.5887, 0.2889], ["N", 0.4542, 0.2951, 0.019], ["O", 0.1667, 0.6187, 0.334], ["O", 0.2754, 0.1581, 0.2303], ["O", 0.8252, 0.6598, 0.6371], ["O", 0.6961, 0.7037, 0.0515], ["Nb", 0.5688, 0.965, 0.7159], ["O", 0.7822, 0.3804, 0.4448], ["O", 0.7207, 0.6311, 0.8226], ["O", 0.4661, 0.0394, 0.256], ["Nb", 0.7644, 0.4556, 0.8727], ["Hf", 0.8672, 0.2345, 0.0079], ["O", 0.0735, 0.2683, 0.7234], ["O", 0.6428, 0.6293, 0.2522], ["Nb", 0.8422, 0.0469, 0.2036], ["Nb", 0.6361, 0.291, 0.6933], ["O", 0.9642, 0.1173, 0.5586], ["Nb", 0.4866, 0.4268, 0.9424], ["O", 0.7442, 0.1436, 0.95], ["O", 0.245, 0.8702, 0.2168], ["Nb", 0.1208, 0.7876, 0.1472], ["O", 0.4999, 0.5891, 0.6922], ["N", 0.2201, 0.827, 0.5947], ["Nb", 0.8255, 0.492, 0.5338], ["O", 0.5997, 0.2317, 0.4156], ["O", 0.0539, 0.6142, 0.7256], ["N", 0.5978, 0.8354, 0.3892], ["O", 0.632, 0.5092, 0.9846], ["N", 0.2755, 0.6455, 0.791], ["Nb", 0.217, 0.506, 0.0246], ["Nb", 0.2924, 0.9708, 0.5823], ["O", 0.4139, 0.9474, 0.7028], ["Nb", 0.899, 0.6818, 0.7784], ["N", 0.8765, 0.5717, 0.1689], ["Hf", 0.4616, 0.3422, 0.43], ["O", 0.4823, 0.5123, 0.4096], ["Nb", 0.6571, 0.2507, 0.2641], ["Hf", 0.9253, 0.179, 0.7179], ["O", 0.1283, 0.265, 0.4646], ["Hf", 0.1609, 0.3165, 0.2826], ["Nb", 0.4245, 0.1707, 0.1454], ["Nb", 0.0263, 0.4338, 0.7721], ["N", 0.6216, 0.3328, 0.8536], ["O", 0.2074, 0.4222, 0.6667], ["N", 0.8682, 0.8106, 0.9007], ["O", 0.5345, 0.356, 0.5941], ["Nb", 0.0129, 0.9143, 0.8869], ["O", 0.2027, 0.3813, 0.1254], ["N", 0.9131, 0.5348, 0.8588], ["Nb", 0.0265, 0.0933, 0.4109], ["N", 0.1479, 0.6365, 0.0831], ["N", 0.0546, 0.8867, 0.0384], ["O", 0.1728, 0.0167, 0.4303], ["O", 0.172, 0.88, 0.8359], ["Hf", 0.3017, 0.9984, 0.309], ["O", 0.4759, 0.2901, 0.2576], ["O", 0.9587, 0.0612, 0.8381], ["O", 0.9512, 0.4338, 0.6167], ["O", 0.3031, 0.5929, 0.5478], ["O", 0.2211, 0.1059, 0.649], ["O", 0.6959, 0.0652, 0.3076], ["O", 0.3947, 0.4158, 0.8079], ["O", 0.0408, 0.1929, 0.2841], ["O", 0.9047, 0.5922, 0.4234], ["O", 0.0061, 0.7558, 0.2546], ["O", 0.6011, 0.1741, 0.1268], ["O", 0.6632, 0.6077, 0.5093], ["O", 0.4061, 0.6992, 0.3391]]}, "structure_after_r2scan": {"lattice_angstrom": [[12.086, 0.269, 0.211], [0.269, 10.829, 0.489], [0.211, 0.489, 11.61]], "sites_fractional": [["O", 0.5478, 0.1438, 0.7805], ["Nb", 0.2079, 0.2579, 0.5996], ["Nb", 0.1627, 0.7292, 0.7114], ["O", 0.3823, 0.5451, 0.9815], ["N", 0.4007, 0.9726, 0.4784], ["O", 0.6806, 0.4074, 0.2549], ["O", 0.0598, 0.4561, 0.2705], ["Hf", 0.5962, 0.1344, 0.9527], ["O", 0.8095, 0.4085, 0.0479], ["O", 0.7013, 0.4599, 0.6792], ["Nb", 0.6227, 0.6401, 0.6749], ["O", 0.3017, 0.4278, 0.3388], ["O", 0.6291, 0.947, 0.8976], ["O", 0.6148, 0.8056, 0.7197], ["N", 0.9418, 0.9867, 0.3509], ["Nb", 0.2996, 0.5958, 0.3889], ["O", 0.4669, 0.0514, 0.0457], ["O", 0.3445, 0.2387, 0.5128], ["Nb", 0.7263, 0.5482, 0.1529], ["O", 0.8053, 0.2058, 0.1976], ["O", 0.0994, 0.4509, 0.9104], ["Nb", 0.564, 0.9958, 0.4196], ["O", 0.9501, 0.0837, 0.1065], ["O", 0.0105, 0.8307, 0.6985], ["Nb", 0.3532, 0.5101, 0.6931], ["O", 0.5975, 0.0191, 0.5863], ["O", 0.7957, 0.8965, 0.1321], ["N", 0.8875, 0.3223, 0.8578], ["Nb", 0.5559, 0.6746, 0.3842], ["O", 0.7488, 0.212, 0.6729], ["Nb", 0.755, 0.8612, 0.9836], ["Nb", 0.9864, 0.6055, 0.2907], ["N", 0.4414, 0.2899, 0.0081], ["O", 0.1663, 0.6469, 0.333], ["O", 0.2914, 0.1541, 0.2374], ["O", 0.7898, 0.689, 0.6365], ["O", 0.7233, 0.7009, 0.0233], ["Nb", 0.5533, 0.9673, 0.7332], ["O", 0.7902, 0.3685, 0.4478], ["O", 0.6274, 0.5818, 0.8317], ["O", 0.4754, 0.0251, 0.2751], ["Nb", 0.75, 0.4546, 0.8975], ["Hf", 0.8627, 0.2177, 0.0227], ["O", 0.0736, 0.3045, 0.7073], ["O", 0.6268, 0.6558, 0.2443], ["Nb", 0.8491, 0.0215, 0.2267], ["Nb", 0.6189, 0.3022, 0.705], ["O", 0.968, 0.1385, 0.5481], ["Nb", 0.5029, 0.4354, 0.9464], ["O", 0.7613, 0.0976, 0.9752], ["O", 0.2418, 0.888, 0.1981], ["Nb", 0.1303, 0.8116, 0.1223], ["O", 0.4765, 0.6301, 0.6343], ["N", 0.2405, 0.7917, 0.5816], ["Nb", 0.8084, 0.4933, 0.5251], ["O", 0.5865, 0.2029, 0.4166], ["O", 0.0357, 0.6066, 0.7037], ["N", 0.5994, 0.8302, 0.4281], ["O", 0.6209, 0.4894, 0.0312], ["N", 0.2585, 0.5944, 0.7925], ["Nb", 0.2245, 0.521, 0.9901], ["Nb", 0.2963, 0.9504, 0.5972], ["O", 0.405, 0.9406, 0.7224], ["Nb", 0.8945, 0.71, 0.7437], ["N", 0.8629, 0.5821, 0.1999], ["Hf", 0.4558, 0.3351, 0.425], ["O", 0.4705, 0.5214, 0.4067], ["Nb", 0.6539, 0.2372, 0.2654], ["Hf", 0.915, 0.2216, 0.6855], ["O", 0.1391, 0.2869, 0.4593], ["Hf", 0.1797, 0.3257, 0.2739], ["Nb", 0.4313, 0.1765, 0.1439], ["Nb", 0.0002, 0.4379, 0.7961], ["N", 0.6469, 0.3195, 0.8795], ["O", 0.2841, 0.3567, 0.699], ["N", 0.8736, 0.834, 0.871], ["O", 0.5266, 0.3463, 0.5833], ["Nb", 0.0216, 0.9267, 0.848], ["O", 0.2215, 0.3925, 0.1091], ["N", 0.8726, 0.5649, 0.8428], ["Nb", 0.0412, 0.0904, 0.411], ["N", 0.1693, 0.6586, 0.056], ["N", 0.0695, 0.9126, 0.9982], ["O", 0.1835, 0.0025, 0.4308], ["O", 0.1772, 0.8618, 0.8013], ["Hf", 0.3163, 0.9729, 0.3179], ["O", 0.4836, 0.2934, 0.2532], ["O", 0.971, 0.0871, 0.8071], ["O", 0.9078, 0.4136, 0.635], ["O", 0.2774, 0.548, 0.5451], ["O", 0.2033, 0.0895, 0.6483], ["O", 0.7015, 0.0482, 0.316], ["O", 0.4714, 0.4258, 0.7828], ["O", 0.0629, 0.1965, 0.2807], ["O", 0.9162, 0.5973, 0.4373], ["O", 0.0066, 0.7733, 0.2184], ["O", 0.6078, 0.1809, 0.1247], ["O", 0.6601, 0.5937, 0.4996], ["O", 0.3948, 0.7384, 0.355]]}, "run_times": ["r²SCAN and HSE06 on the channel's crystal in our DFT code (4 atoms): 11 s on 16 vCPUs (Intel Xeon).", "melt and quench of the insulator on the channel with PET-MAD, 10 runs (284 atoms): 908 to 1,603 s each on 16 vCPUs (AMD EPYC).", "r²SCAN relaxation of the stack in our DFT code, 10 runs (374 atoms): 528 to 2,348 s each on 16 vCPUs (Intel Xeon).", "melt, quench and vibrations of the glass with PET-MAD, on its energy's gradient, 6 runs (99 atoms): 1,814 to 4,897 s each on 4 vCPUs (AMD EPYC, Intel Xeon).", "r²SCAN relaxation of the glass in our DFT code, 6 runs (99 atoms): 146 to 607 s each on 16 vCPUs (AMD EPYC, Intel Xeon).", "levels of the glass in our DFT code, once with HSE06 and twice with dielectric-dependent PBE0, 6 runs (99 atoms): 268 to 704 s each on 16 vCPUs (AMD EPYC, Intel Xeon)."]}